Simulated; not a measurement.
{"material": "amorphous Nd₀.₆Ta₀.₄O₁.₁₆N₀.₅ on GaN", "family": "amorphous insulators on GaN and silicon carbide", "design": {"channel": "GaN", "host": "Nd", "guest": "Ta", "share": 0.4, "nitrogen": 0.3}, "what": "one cell of amorphous Nd₀.₆Ta₀.₄O₁.₁₆N₀.₅", "formula": "Nd21Ta14N17O41", "method": "Quenched from the melt with the learned potential PET-MAD, which also gave the vibrations, and relaxed with its cell in r²SCAN (our DFT code). The gap with vibrations is from one snapshot, so its difference from the gap at rest is noisy. A gap is at Γ. It passes over one filled level for every 20 anions, and up to as many empty ones that are spread over fewer than ten atoms. The optical permittivity is from r²SCAN in VASP.", "check_against_measurements": {"summary": "Barriers for holes were compared with 18 photoemission values from three groups, mostly of simple oxides on GaN. A change of insulator within one group's values was 0.63 eV off, against 1.03 eV for predicting no change, but among the metal oxides alone it was hardly better than predicting no change. Barriers for electrons failed the same check (1.6 eV off, no better than no change), and oxynitrides, the interface's own dipole and the other properties are unchecked.", "properties": {"barrier for holes": {"bar": "missed, with an error in a change of 0.63 eV, where 0.5 was allowed and predicting no change gives 1.03", "least_change_taken_as_resolved": "0.65 eV"}}, "failed": {"barrier for electrons": "an error in a change of 1.63 eV, against a bar of 0.50 and 1.60 for predicting no change"}}, "known_limit": "Against 12 measured cases on GaN and SiC, ten of this method's conduction edges were within about 0.8 eV, as often high as low. MgO's was about 3 eV too low, and that of an oxide of Al and Ti 1.5 eV too high. So a change in the barrier for electrons between insulators was no better than predicting none. Where our DFT code holds a lanthanide's 4f shell in the core, it uses pslibrary's PAW files with an added f projector. That projector was set by agreement with VASP, so a repeat in VASP isn't wholly independent.", "caveats": ["The learned potential treated Nd as La. DFT has Nd with its 4f shell in the core, so the edges leave out any 4f levels.", "By our own rule, a cell is partly crystallised if its cations' strongest Bragg peak is over half a perfect crystal's. Glassy ones have 0.15 to 0.4 of it, and some lie between.", "The hybrid's gaps of these glasses can miss those of real films by about 2 eV either way. Silica's is 9.9 eV against a measured 8.9 (Afanas'ev and Stesmans, 2000), and MgO's barriers on GaN are 2.3 eV for holes and 0.1 for electrons, against a measured 1.2 and 2.8 (Supardan and colleagues, 2019)."], "quench_ps": 13.8, "partly_crystallised": false, "density_g_cm3": 7.253, "optical_permittivity_zz": 4.719, "gap_ev": {"r2scan": 2.863, "hse06": 3.608, "dielectric_dependent_pbe0": 4.062, "dielectric_dependent_pbe0_with_vibrations": 3.685}, "cations": {"Nd": {"anions_around": 6.524, "median_bond_angstrom": 2.465}, "Ta": {"anions_around": 5.0, "median_bond_angstrom": 1.979}}, "largest_force_left_ev_angstrom": 0.084, "structure_from_learned_potential": {"lattice_angstrom": [[11.696, 0.0, 0.0], [0.0, 11.696, 0.0], [0.0, 0.0, 11.696]], "sites_fractional": [["O", 0.2347, 0.7174, 0.0857], ["O", 0.505, 0.2111, 0.2999], ["O", 0.111, 0.3792, 0.6225], ["Nd", 0.3396, 0.6927, 0.8268], ["O", 0.8261, 0.899, 0.3895], ["Nd", 0.2376, 0.5943, 0.2552], ["Nd", 0.5774, 0.6487, 0.2644], ["Nd", 0.0556, 0.6985, 0.9882], ["N", 0.9268, 0.8111, 0.1079], ["O", 0.9905, 0.7378, 0.3383], ["O", 0.4868, 0.8701, 0.2087], ["N", 0.5874, 0.1399, 0.8296], ["O", 0.9422, 0.9717, 0.9231], ["Nd", 0.4989, 0.4047, 0.8596], ["Nd", 0.4007, 0.0757, 0.9232], ["O", 0.5723, 0.1489, 0.5621], ["N", 0.7069, 0.8655, 0.9399], ["O", 0.7844, 0.3415, 0.5757], ["N", 0.9873, 0.1169, 0.2165], ["Nd", 0.9312, 0.5436, 0.3608], ["Nd", 0.3947, 0.8022, 0.4689], ["O", 0.4253, 0.8844, 0.979], ["O", 0.7207, 0.6554, 0.699], ["Ta", 0.6471, 0.0791, 0.6856], ["O", 0.3265, 0.282, 0.9404], ["O", 0.5839, 0.7089, 0.0696], ["O", 0.2393, 0.7794, 0.3331], ["Ta", 0.9781, 0.4403, 0.0943], ["O", 0.2989, 0.0832, 0.7472], ["O", 0.3484, 0.4568, 0.751], ["Nd", 0.1711, 0.3948, 0.8253], ["O", 0.2213, 0.2638, 0.2953], ["O", 0.043, 0.0273, 0.6761], ["N", 0.1159, 0.3375, 0.0708], ["O", 0.3721, 0.6931, 0.6359], ["Ta", 0.153, 0.3554, 0.467], ["Ta", 0.2669, 0.2882, 0.0908], ["N", 0.3784, 0.3977, 0.1564], ["O", 0.1913, 0.8646, 0.821], ["O", 0.9034, 0.3647, 0.2319], ["Ta", 0.9105, 0.2215, 0.3131], ["Ta", 0.8351, 0.4089, 0.8842], ["N", 0.1365, 0.5029, 0.4127], ["N", 0.0135, 0.2537, 0.437], ["Ta", 0.5733, 0.8708, 0.0628], ["Nd", 0.3592, 0.1331, 0.4418], ["Ta", 0.6756, 0.1689, 0.9743], ["O", 0.9608, 0.7967, 0.5976], ["O", 0.9235, 0.7194, 0.8333], ["Ta", 0.1899, 0.9743, 0.7082], ["Nd", 0.9894, 0.1532, 0.9817], ["Ta", 0.8233, 0.9213, 0.0393], ["O", 0.7662, 0.1717, 0.3604], ["Nd", 0.8806, 0.9015, 0.7496], ["Nd", 0.0735, 0.8785, 0.4379], ["Nd", 0.0049, 0.6204, 0.6875], ["O", 0.2357, 0.9129, 0.569], ["N", 0.0371, 0.5652, 0.1613], ["Nd", 0.7471, 0.7538, 0.5251], ["O", 0.6074, 0.4331, 0.2778], ["Nd", 0.6899, 0.6575, 0.8997], ["Ta", 0.8492, 0.7961, 0.2595], ["O", 0.0553, 0.2365, 0.8221], ["Ta", 0.7352, 0.4903, 0.6509], ["Nd", 0.2938, 0.8826, 0.1679], ["Nd", 0.6379, 0.3117, 0.457], ["Nd", 0.3926, 0.5103, 0.56], ["N", 0.5918, 0.4692, 0.578], ["O", 0.1601, 0.6064, 0.8201], ["N", 0.2084, 0.0161, 0.3386], ["O", 0.6597, 0.9223, 0.6636], ["Nd", 0.9472, 0.2429, 0.6535], ["O", 0.8478, 0.569, 0.541], ["N", 0.5932, 0.2905, 0.0455], ["Ta", 0.1525, 0.1276, 0.2428], ["N", 0.7741, 0.6609, 0.3032], ["N", 0.6942, 0.4568, 0.8169], ["O", 0.8026, 0.1016, 0.688], ["O", 0.0006, 0.4758, 0.9312], ["Nd", 0.6346, 0.9864, 0.3334], ["O", 0.592, 0.7874, 0.4152], ["N", 0.8166, 0.2495, 0.9051], ["O", 0.8174, 0.4808, 0.0332], ["O", 0.5703, 0.0491, 0.0447], ["O", 0.4623, 0.9846, 0.4251], ["O", 0.7976, 0.0892, 0.0598], ["O", 0.9048, 0.4416, 0.7354], ["Ta", 0.5225, 0.3306, 0.1911], ["O", 0.3117, 0.3259, 0.5006], ["O", 0.5017, 0.5937, 0.8823], ["N", 0.7179, 0.8902, 0.1752], ["N", 0.2461, 0.1146, 0.102], ["O", 0.4084, 0.6116, 0.3751]]}, "structure_after_r2scan": {"lattice_angstrom": [[11.041, 0.133, 0.126], [0.133, 11.779, -0.037], [0.126, -0.037, 11.369]], "sites_fractional": [["O", 0.2295, 0.7347, 0.1066], ["O", 0.5109, 0.2173, 0.2771], ["O", 0.1545, 0.2748, 0.5929], ["Nd", 0.3497, 0.7318, 0.8447], ["O", 0.8383, 0.8914, 0.4055], ["Nd", 0.1992, 0.6417, 0.288], ["Nd", 0.5697, 0.6395, 0.2849], ["Nd", 0.0623, 0.6852, 0.9974], ["N", 0.9456, 0.8058, 0.1222], ["O", 0.0089, 0.723, 0.357], ["O", 0.4782, 0.9026, 0.232], ["N", 0.589, 0.1041, 0.8198], ["O", 0.9572, 0.9608, 0.9256], ["Nd", 0.4823, 0.41, 0.8723], ["Nd", 0.393, 0.0671, 0.9192], ["O", 0.5458, 0.1988, 0.5851], ["N", 0.7062, 0.8596, 0.9507], ["O", 0.7952, 0.3574, 0.5172], ["N", 0.9876, 0.0989, 0.2162], ["Nd", 0.9223, 0.51, 0.3646], ["Nd", 0.3919, 0.8259, 0.4882], ["O", 0.4199, 0.8792, 0.9929], ["O", 0.7429, 0.6314, 0.7144], ["Ta", 0.6199, 0.0623, 0.6575], ["O", 0.3229, 0.2649, 0.9238], ["O", 0.5752, 0.7095, 0.0936], ["O", 0.2281, 0.8224, 0.3559], ["Ta", 0.9659, 0.436, 0.072], ["O", 0.3176, 0.1124, 0.7249], ["O", 0.331, 0.4348, 0.7407], ["Nd", 0.1607, 0.349, 0.7997], ["O", 0.2151, 0.3038, 0.2677], ["O", 0.0178, 0.0224, 0.6445], ["N", 0.0978, 0.3249, 0.0315], ["O", 0.3848, 0.7139, 0.6474], ["Ta", 0.1835, 0.3475, 0.4409], ["Ta", 0.2581, 0.2885, 0.0804], ["N", 0.384, 0.4011, 0.1114], ["O", 0.2246, 0.9365, 0.8546], ["O", 0.8782, 0.3497, 0.2016], ["Ta", 0.8921, 0.2132, 0.2934], ["Ta", 0.8311, 0.3834, 0.8559], ["N", 0.1388, 0.4981, 0.4497], ["N", 0.0199, 0.2548, 0.3947], ["Ta", 0.5735, 0.8705, 0.0807], ["Nd", 0.3534, 0.1389, 0.5282], ["Ta", 0.6764, 0.15, 0.9627], ["O", 0.9531, 0.7924, 0.6149], ["O", 0.9057, 0.7279, 0.8607], ["Ta", 0.174, 0.025, 0.7307], ["Nd", 0.9998, 0.1352, 0.9935], ["Ta", 0.8346, 0.9104, 0.0476], ["O", 0.7503, 0.1613, 0.3674], ["Nd", 0.8655, 0.9094, 0.7547], ["Nd", 0.0612, 0.8971, 0.4715], ["Nd", 0.9893, 0.625, 0.7127], ["O", 0.2354, 0.9429, 0.5936], ["N", 0.0312, 0.5461, 0.1618], ["Nd", 0.7452, 0.7451, 0.5378], ["O", 0.6063, 0.4385, 0.2625], ["Nd", 0.7004, 0.6513, 0.9159], ["Ta", 0.8652, 0.7821, 0.2754], ["O", 0.0943, 0.1607, 0.8078], ["Ta", 0.7324, 0.484, 0.6226], ["Nd", 0.283, 0.9074, 0.1781], ["Nd", 0.6037, 0.3166, 0.4399], ["Nd", 0.3807, 0.5339, 0.568], ["N", 0.5934, 0.5073, 0.5358], ["O", 0.1666, 0.6599, 0.8184], ["N", 0.221, 0.0548, 0.3728], ["O", 0.676, 0.9016, 0.6638], ["Nd", 0.9411, 0.2203, 0.6071], ["O", 0.8675, 0.5701, 0.545], ["N", 0.6046, 0.2872, 0.0188], ["Ta", 0.1488, 0.1487, 0.2676], ["N", 0.7797, 0.6506, 0.3122], ["N", 0.6853, 0.411, 0.7754], ["O", 0.7788, 0.1013, 0.6374], ["O", 0.0012, 0.4882, 0.9058], ["Nd", 0.6394, 0.982, 0.3487], ["O", 0.5888, 0.7935, 0.42], ["N", 0.8338, 0.2285, 0.8929], ["O", 0.7994, 0.4782, 0.0013], ["O", 0.5635, 0.0488, 0.0491], ["O", 0.5048, 0.998, 0.5267], ["O", 0.8015, 0.0798, 0.0631], ["O", 0.9415, 0.3895, 0.7194], ["Ta", 0.529, 0.3328, 0.1678], ["O", 0.3562, 0.3415, 0.4676], ["O", 0.5008, 0.5991, 0.8802], ["N", 0.7254, 0.8867, 0.1883], ["N", 0.2414, 0.1217, 0.1112], ["O", 0.3838, 0.6361, 0.3879]]}, "run_times": ["r²SCAN and HSE06 on the channel's crystal in our DFT code (4 atoms): 11 s on 16 vCPUs (Intel Xeon).", "melt, quench and vibrations of the glass with PET-MAD, 6 runs (93 atoms): 1,713 to 1,900 s each on 4 vCPUs (AMD EPYC).", "r²SCAN relaxation of the glass in our DFT code, 6 runs (93 atoms): 199 to 787 s each on 16 vCPUs (AMD EPYC, Intel Xeon).", "levels of the glass in our DFT code, once with HSE06 and twice with dielectric-dependent PBE0, 6 runs (93 atoms): 204 to 430 s each on 16 vCPUs (AMD EPYC, Intel Xeon).", "melt and quench of the insulator on the channel with PET-MAD, 10 runs (282 atoms): 1,299 to 1,952 s each on 16 vCPUs (AMD EPYC).", "r²SCAN relaxation of the stack in our DFT code, 10 runs (372 atoms): 650 to 1,608 s each on 16 vCPUs (AMD EPYC, Intel Xeon)."]}